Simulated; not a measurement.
{"formula": "Ba5PN5", "space_group": "C2/m", "property": "Raman spectrum", "method": {"name": "harmonic modes at Γ, from force constants by displacements in r²SCAN", "program": "The DFT code, with our own scripts for the modes and their symmetries", "known_error": "In our tests on 8 metals, half of 23 measured Raman lines were met within 2.1%, but three were 13 to 15% off."}, "notes": ["Only a few kinds of bond are examined in naming a mode's motion, so it may also stretch others.", "The lines' areas aren't calculated.", "Scattering by magnons is left out.", "The k-points can move a metal's low modes far: in our tests a denser mesh raised one by half in one metal, and made a large imaginary one real in another."], "caution": "Some of these results are doubtful; see the notes after them.", "values": {"lines_allowed_by_symmetry": 33, "strongest_line_cm-1": null, "strongest_line_percent_of_area": null, "strongest_line_efficiency_1e-9_per_cm_per_sr": null, "total_efficiency_1e-9_per_cm_per_sr": null, "lines": [{"frequency_cm-1": 65, "symmetry": "Bg", "kinetic_energy_and_motion": "Ba 98%"}, {"frequency_cm-1": 68, "symmetry": "Ag", "kinetic_energy_and_motion": "Ba 98%"}, {"frequency_cm-1": 69, "symmetry": "Bg", "kinetic_energy_and_motion": "Ba 97%"}, {"frequency_cm-1": 72, "symmetry": "Ag", "kinetic_energy_and_motion": "Ba 99%"}, {"frequency_cm-1": 74, "symmetry": "Bg", "kinetic_energy_and_motion": "Ba 99%"}, {"frequency_cm-1": 84, "symmetry": "Ag", "kinetic_energy_and_motion": "Ba 99%"}, {"frequency_cm-1": 91, "symmetry": "Bg", "kinetic_energy_and_motion": "Ba 85%"}, {"frequency_cm-1": 92, "symmetry": "Ag", "kinetic_energy_and_motion": "Ba 100%"}, {"frequency_cm-1": 102, "symmetry": "Bg", "kinetic_energy_and_motion": "Ba 90%"}, {"frequency_cm-1": 108, "symmetry": "Ag", "kinetic_energy_and_motion": "Ba 98%"}, {"frequency_cm-1": 116, "symmetry": "Ag", "kinetic_energy_and_motion": "Ba 98%"}, {"frequency_cm-1": 117, "symmetry": "Bg", "kinetic_energy_and_motion": "Ba 91%"}, {"frequency_cm-1": 120, "symmetry": "Ag", "kinetic_energy_and_motion": "Ba 98%"}, {"frequency_cm-1": 126, "symmetry": "Ag", "kinetic_energy_and_motion": "Ba 98%"}, {"frequency_cm-1": 144, "symmetry": "Ag", "kinetic_energy_and_motion": "Ba 99%"}, {"frequency_cm-1": 177, "symmetry": "Bg", "kinetic_energy_and_motion": "N 69%, P 19%; shifts PN₄ groups"}, {"frequency_cm-1": 179, "symmetry": "Bg", "kinetic_energy_and_motion": "N 79%"}, {"frequency_cm-1": 198, "symmetry": "Ag", "kinetic_energy_and_motion": "N 65%, P 30%; shifts PN₄ groups"}, {"frequency_cm-1": 219, "symmetry": "Bg", "kinetic_energy_and_motion": "N 75%"}, {"frequency_cm-1": 228, "symmetry": "Ag", "kinetic_energy_and_motion": "N 98%; turns PN₄ groups"}, {"frequency_cm-1": 259, "symmetry": "Ag", "kinetic_energy_and_motion": "N 99%"}, {"frequency_cm-1": 263, "symmetry": "Bg", "kinetic_energy_and_motion": "N 96%"}, {"frequency_cm-1": 298, "symmetry": "Bg", "kinetic_energy_and_motion": "N 77%, P 20%"}, {"frequency_cm-1": 360, "symmetry": "Ag", "kinetic_energy_and_motion": "N 93%"}, {"frequency_cm-1": 408, "symmetry": "Ag", "kinetic_energy_and_motion": "N 100%; bends PN₄ groups"}, {"frequency_cm-1": 444, "symmetry": "Ag", "kinetic_energy_and_motion": "N 93%; bends PN₄ groups"}, {"frequency_cm-1": 536, "symmetry": "Bg", "kinetic_energy_and_motion": "N 73%, P 26%; bends PN₄ groups"}, {"frequency_cm-1": 538, "symmetry": "Ag", "kinetic_energy_and_motion": "N 77%, P 23%; bends PN₄ groups"}, {"frequency_cm-1": 545, "symmetry": "Bg", "kinetic_energy_and_motion": "N 79%, P 20%; bends PN₄ groups"}, {"frequency_cm-1": 753, "symmetry": "Bg", "kinetic_energy_and_motion": "N 62%, P 38%; stretches P–N antisymmetrically"}, {"frequency_cm-1": 771, "symmetry": "Bg", "kinetic_energy_and_motion": "N 62%, P 38%; stretches P–N antisymmetrically"}, {"frequency_cm-1": 775, "symmetry": "Ag", "kinetic_energy_and_motion": "N 99%; stretches P–N symmetrically"}, {"frequency_cm-1": 793, "symmetry": "Ag", "kinetic_energy_and_motion": "N 67%, P 33%; stretches P–N antisymmetrically"}], "optical_modes_by_where_symmetry_allows_them": {"Raman": "18Ag + 15Bg", "infrared": "13Au + 17Bu"}}, "structure": {"cell": {"a": 10.476, "b": 11.536, "c": 9.324, "beta": 110.57}, "sites": [["Ba", "4i", 0.0757, 0, 0.202], ["Ba", "4i", 0.329, 0, 0.0022], ["Ba", "4i", 0.4008, 0, 0.6352], ["Ba", "8j", 0.1763, 0.2633, 0.7614], ["P", "4g", 0, 0.2412, 0], ["N", "4i", 0.3482, 0, 0.3185], ["N", "8j", 0.054, 0.3252, 0.1559], ["N", "8j", 0.1249, 0.1523, 0.9946]], "relaxed_in": "r²SCAN", "starting_structure": "a guess, made by putting other elements into another crystal's structure, and relaxing or resizing it with learned potentials"}, "ground_state": {"method": "r²SCAN", "program": "dft", "energy_above_hull_meV_per_atom": 0, "magnetic_order": "ferrimagnetic", "kind_of_order_is_decided_in_this_method": false}, "notes_on_the_results": {"notes": ["In r²SCAN the crystal has no gap, so any laser would be in resonance.", "A separate calculation of its harmonic spectrum, by frozen waves, found no imaginary mode at its own wavevectors.", "The remaining notes are on the crystal's structure and ground state.", "The magnetic order is undecided, since a rougher run with opposed spins, which are slight within the atomic spheres, ended near or below parallel spins and wasn't followed up. DFT often gives a metal weak moments that the real one lacks, so this one's may not be real.", "The ground state's Fermi level lies about 0.7 eV below a gap of about 0.3 eV, with 2 holes between them for every 22 atoms."]}, "run_times": {"this_property": ["r²SCAN finite-difference Γ-point phonons with their ground state (22 atoms, 192 k-points, spin-polarised): 87 min on 16 vCPUs (Intel Xeon)."]}}